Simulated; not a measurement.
{"material": "amorphous SiO₂/largely crystalline HfO₂ with an oxide layer of 50% B and 50% Ca, at 10.9×10¹⁴ cations/cm²", "family": "thinner and thicker dipole layers between amorphous silica and largely crystalline hafnia", "design": {"dopant": "B", "codopant": "Ca", "share": 50, "cations": 12}, "added_cations_1e14_per_cm2": {"B": 5.44, "Ca": 5.44}, "method": "Learned potentials made this structure. NEP89 quenched the two films, and PET-MAD relaxed them, and then, with every mass set to 25 u, melted the middle of the stack at 5000 K, held it at 3200 K for 4.5 ps, cooled it to 1400 K in 9 ps and then to 100 K, and relaxed it. r²SCAN at 500 eV (PAW, Γ point, dipole correction) then relaxed it for up to 12 steps, towards 0.12 eV/Å. Atoms tagged 0 stayed where the potentials put them, and those tagged 2 moved as one body. The undoped stacks' and crystalline oxides' values were calculated beforehand in the DFT code, with the same PAW files. A threshold shift is the vacuum step of a blank, which is the same stack with a layer of HfO₂, less this stack's. The blank's layer has as many cations as this one. What HSE06 adds to the blank is taken from a blank with eight. No cell was tested for whether bonds still join the silica to the hafnia.", "check_against_measurements": "At this dose the method failed its check. With La, Al and Y, mean shifts from the blank were 0.37 V off, where predicting no shift gives 0.29, though the three came out in the measured order. From the stack with no layer, which wasn't the check's zero, they were 0.20 V off. The measured values were interpolated or scaled from other doses, and the other elements and quantities are unchecked at this one. No measured shift was compared for B. No measured shift was compared for Ca.", "limits": "There is no silicon channel, gate metal or fixed charge, and the layer was put at the interface by hand. The potentials have no explicit long-range electrostatics. PET-MAD's energies favour large dipoles more than r²SCAN's do, so it probably exaggerates differences between layers. The slab's free faces can set its gap. The melt's height is fixed by an assumed volume for each oxide, which the added thickness mostly repeats.", "note": "This is one small glass. Its step scatters from glass to glass by 0.6 to 1.2 V, depending on the layer, so only the mean of many is a prediction. A state's shares are as the DFT code divides it among the atoms, and another division would give other shares.", "zero_of_the_shifts": "The blank only adds HfO₂ to HfO₂, which should shift nothing, yet its vacuum step lies 0.41 ± 0.05 V from that of the stack with no layer, for an unknown cause. So the zero of these shifts is unsure by about that much, and those from the blank were mostly more negative than the measured ones.", "threshold_shift_of_all_cells_V": {"mean": -0.853, "standard_error": 0.074, "cells": 128, "mean_from_the_stack_with_no_layer": -0.443}, "r2SCAN": {"vacuum_step_hafnia_less_silica_eV": -1.829, "slab_gap_eV": 2.538, "highest_filled_state_shares": {"Si": 0.01, "O": 0.93, "Hf": 0.0, "Ca": 0.03, "B": 0.03}, "lowest_empty_state_shares": {"Si": 0.0, "O": 0.4, "Hf": 0.6, "Ca": 0.0, "B": 0.0}, "threshold_shift_V": -0.083, "largest_force_left_eV_per_angstrom": 0.178, "dopants": {"B": {"effective_coordination_number": 3.1, "oxygen_bond_angstrom": 1.395, "share_of_its_oxygens_on_Si": 0.06, "share_of_its_oxygens_on_Hf": 0.5}, "Ca": {"effective_coordination_number": 4.96, "oxygen_bond_angstrom": 2.35, "share_of_its_oxygens_on_Si": 0.17, "share_of_its_oxygens_on_Hf": 0.52}}, "Si_O_Si_bridges": 46, "oxygens_on_one_Si": 4, "O_O_bonds": 0}, "structure_from_the_learned_potentials": {"cell_angstrom": [10.5, 10.5, 30.0], "elements": "Si O Si O O O O O O Si O O O O Si Si O Si O Si O O O O Si O Si Si O O Si O O Si Si Si O O O Si O Si O O O Si Si Si Si O O O O O O O O O O O Si Si O O Si O O Si O O O O O O O Hf Hf O O Hf O O O Hf O O Hf O Hf O O Hf O Hf O O Hf Hf O O Hf O O Hf O O O O Hf Hf Hf O O O O O Hf O Hf O O O O O O O O Hf Hf O O O Hf Hf Hf O O O O O O Hf Hf O O O O O Ca O Ca Ca B Ca B B B O Ca O Ca O O O O B O O O B O", "tags": "000101000011010100011110011110011111011001010010000110010001110111100011112121111121212121212111112212112121222211122122222112111221221212221222111111111111111111111111111", "positions_angstrom": [[9.522, 5.212, 6.633], [1.116, 10.161, 7.844], [8.882, 2.516, 6.626], [1.642, 8.764, 9.824], [2.77, 6.05, 5.801], [8.534, 3.532, 12.634], [8.828, 3.955, 5.85], [6.67, 3.954, 9.199], [2.35, 8.626, 5.919], [1.227, 9.735, 6.254], [9.197, 1.146, 13.54], [8.414, 6.134, 12.771], [7.623, 1.512, 6.359], [4.234, 8.292, 10.241], [9.323, 7.994, 6.573], [3.284, 4.494, 9.382], [2.025, 3.406, 5.538], [4.542, 7.228, 9.084], [2.175, 1.933, 7.589], [3.714, 0.932, 10.953], [8.588, 1.372, 10.872], [0.792, 1.74, 9.777], [2.743, 2.042, 11.636], [5.944, 7.46, 8.265], [6.15, 8.318, 6.885], [3.335, 9.999, 11.79], [8.908, 7.409, 13.702], [0.061, 8.362, 9.52], [3.088, 0.545, 9.496], [8.635, 5.38, 8.001], [1.447, 2.0, 6.132], [7.24, 9.594, 10.832], [5.259, 1.534, 10.895], [6.825, 9.159, 12.377], [9.153, 4.903, 11.987], [1.435, 2.718, 10.936], [1.71, 0.561, 5.411], [4.223, 3.234, 9.559], [5.337, 5.758, 13.564], [3.375, 7.465, 6.369], [9.518, 6.581, 5.791], [9.235, 2.068, 12.272], [7.717, 8.217, 6.465], [4.177, 5.791, 9.758], [3.365, 7.484, 7.994], [2.111, 4.739, 6.515], [0.649, 6.896, 12.046], [8.258, 4.146, 8.976], [6.875, 0.624, 7.526], [3.033, 4.495, 7.81], [9.944, 7.774, 8.079], [6.206, 10.371, 13.246], [0.247, 2.672, 11.988], [5.924, 9.937, 6.978], [8.842, 2.826, 8.224], [9.789, 9.678, 10.034], [4.935, 7.755, 5.914], [0.576, 4.932, 7.013], [10.242, 9.147, 5.885], [10.362, 7.215, 10.647], [8.376, 10.449, 10.047], [5.672, 2.618, 9.624], [5.98, 1.523, 8.518], [0.016, 7.613, 13.365], [2.821, 8.631, 10.939], [8.915, 4.607, 10.391], [8.211, 8.771, 13.165], [1.67, 0.915, 8.741], [10.326, 1.927, 6.255], [8.086, 10.448, 8.371], [1.954, 4.14, 10.273], [0.26, 5.312, 12.212], [6.604, 1.15, 18.846], [8.454, 1.064, 20.816], [1.394, 4.601, 24.584], [1.408, 10.133, 19.183], [8.399, 6.046, 23.054], [6.748, 6.436, 18.78], [7.09, 9.211, 19.612], [10.287, 7.587, 20.483], [10.212, 6.42, 18.807], [1.571, 3.433, 20.308], [6.642, 2.211, 22.578], [10.09, 2.382, 20.435], [1.388, 2.158, 24.522], [1.513, 8.726, 20.633], [3.143, 3.454, 24.161], [10.02, 3.804, 18.947], [6.644, 3.461, 24.165], [4.776, 8.727, 20.524], [4.897, 9.852, 24.581], [3.178, 2.182, 20.476], [10.141, 7.453, 22.563], [3.19, 7.371, 20.374], [4.926, 6.248, 20.934], [4.444, 6.893, 17.386], [8.417, 0.03, 18.818], [5.13, 10.208, 19.206], [6.647, 10.18, 22.768], [8.4, 9.858, 24.579], [6.547, 2.538, 20.352], [3.147, 4.925, 22.769], [4.576, 3.438, 19.883], [6.49, 7.501, 20.466], [10.144, 10.18, 22.757], [3.202, 0.714, 19.025], [3.142, 2.204, 22.573], [10.224, 1.174, 18.756], [4.897, 0.795, 23.059], [10.147, 8.707, 24.147], [1.395, 0.792, 23.046], [10.136, 2.207, 22.567], [1.302, 0.962, 20.88], [6.236, 4.854, 16.466], [8.42, 6.539, 20.835], [8.395, 2.165, 24.53], [4.897, 6.043, 23.058], [8.531, 4.747, 17.096], [3.148, 8.706, 24.151], [6.657, 7.459, 22.572], [3.151, 7.452, 22.568], [3.149, 10.176, 22.76], [4.891, 4.604, 24.589], [8.41, 10.008, 16.935], [5.011, 9.2, 17.529], [1.397, 7.41, 24.516], [1.158, 9.798, 17.134], [1.239, 5.005, 19.089], [8.338, 5.036, 19.159], [8.407, 7.415, 24.529], [6.646, 4.931, 22.775], [6.681, 3.928, 18.872], [8.395, 0.799, 23.052], [1.396, 6.038, 23.05], [4.947, 5.06, 18.243], [4.89, 2.161, 24.535], [8.327, 3.625, 20.716], [4.902, 7.411, 24.527], [8.396, 4.609, 24.586], [10.146, 4.925, 22.765], [4.97, 1.082, 20.955], [6.652, 8.708, 24.157], [10.142, 3.455, 24.157], [1.398, 9.852, 24.572], [4.074, 1.809, 14.769], [2.424, 0.215, 15.32], [5.901, 7.806, 12.325], [1.45, 4.355, 17.164], [7.676, 0.542, 14.9], [2.09, 2.462, 16.022], [4.267, 9.743, 14.158], [5.231, 3.877, 14.669], [2.218, 9.716, 16.271], [10.007, 2.962, 16.773], [7.441, 4.125, 16.486], [2.926, 1.538, 15.356], [5.548, 7.076, 13.518], [1.317, 6.224, 20.893], [9.924, 8.25, 16.886], [2.957, 8.463, 18.629], [6.516, 7.289, 16.4], [3.079, 8.661, 16.222], [2.198, 7.484, 11.956], [3.807, 3.905, 16.943], [9.91, 9.106, 19.217], [3.876, 8.224, 17.431], [5.455, 7.903, 14.624], [3.117, 5.686, 19.148], [7.614, 2.906, 15.904], [2.512, 3.611, 16.705], [8.675, 7.301, 15.287]]}, "structure_after_r2SCAN": {"cell_angstrom": [10.5, 10.5, 30.0], "elements": "Si O Si O O O O O O Si O O O O Si Si O Si O Si O O O O Si O Si Si O O Si O O Si Si Si O O O Si O Si O O O Si Si Si Si O O O O O O O O O O O Si Si O O Si O O Si O O O O O O O Hf Hf O O Hf O O O Hf O O Hf O Hf O O Hf O Hf O O Hf Hf O O Hf O O Hf O O O O Hf Hf Hf O O O O O Hf O Hf O O O O O O O O Hf Hf O O O Hf Hf Hf O O O O O O Hf Hf O O O O O Ca O Ca Ca B Ca B B B O Ca O Ca O O O O B O O O B O", "tags": "000101000011010100011110011110011111011001010010000110010001110111100011112121111121212121212111112212112121222211122122222112111221221212221222111111111111111111111111111", "positions_angstrom": [[9.522, 5.212, 6.633], [1.116, 10.161, 7.844], [8.882, 2.516, 6.626], [1.583, 8.738, 9.79], [2.77, 6.05, 5.801], [8.608, 3.465, 12.622], [8.828, 3.955, 5.85], [6.67, 3.954, 9.199], [2.35, 8.626, 5.919], [1.227, 9.735, 6.254], [9.163, 1.18, 13.671], [8.346, 6.04, 12.317], [7.623, 1.512, 6.359], [4.164, 8.31, 10.219], [9.323, 7.994, 6.573], [3.272, 4.492, 9.383], [2.025, 3.406, 5.538], [4.542, 7.228, 9.084], [2.175, 1.933, 7.589], [3.709, 0.912, 10.957], [8.553, 1.221, 10.974], [0.772, 1.705, 9.785], [2.768, 2.068, 11.621], [5.944, 7.46, 8.265], [6.15, 8.318, 6.885], [3.208, 9.996, 11.737], [8.661, 7.257, 13.34], [0.019, 8.299, 9.53], [3.093, 0.562, 9.486], [8.635, 5.38, 8.001], [1.447, 2.0, 6.132], [7.073, 9.501, 10.558], [5.252, 1.55, 10.916], [6.617, 8.811, 11.978], [9.23, 4.774, 11.88], [1.431, 2.69, 10.926], [1.71, 0.561, 5.411], [4.218, 3.236, 9.546], [5.182, 5.178, 12.617], [3.375, 7.465, 6.369], [9.518, 6.581, 5.791], [9.257, 1.971, 12.294], [7.717, 8.217, 6.465], [4.138, 5.803, 9.754], [3.365, 7.484, 7.994], [2.111, 4.739, 6.515], [0.613, 6.84, 12.042], [8.258, 4.146, 8.976], [6.875, 0.624, 7.526], [3.033, 4.495, 7.81], [9.944, 7.774, 8.079], [5.834, 9.879, 12.88], [0.285, 2.537, 12.032], [5.924, 9.937, 6.978], [8.842, 2.826, 8.224], [9.713, 9.564, 10.104], [4.935, 7.755, 5.914], [0.576, 4.932, 7.013], [10.242, 9.147, 5.885], [10.384, 7.092, 10.603], [8.325, 10.367, 10.022], [5.663, 2.624, 9.621], [5.98, 1.523, 8.518], [-0.191, 7.527, 13.299], [2.742, 8.628, 10.904], [9.103, 4.391, 10.319], [8.04, 8.646, 12.806], [1.67, 0.915, 8.741], [10.326, 1.927, 6.255], [8.086, 10.448, 8.371], [1.927, 4.113, 10.257], [0.295, 5.235, 12.249], [6.056, 0.659, 18.01], [7.916, 0.576, 19.998], [0.88, 4.102, 23.734], [0.879, 9.689, 18.408], [7.885, 5.548, 22.204], [6.274, 5.954, 17.952], [6.519, 8.704, 18.714], [9.772, 7.067, 19.651], [9.716, 5.946, 17.941], [1.052, 2.942, 19.448], [6.128, 1.712, 21.728], [9.58, 1.909, 19.579], [0.873, 1.659, 23.672], [0.992, 8.215, 19.803], [2.629, 2.955, 23.311], [9.514, 3.304, 18.067], [6.13, 2.962, 23.315], [4.268, 8.233, 19.677], [4.383, 9.353, 23.731], [2.669, 1.72, 19.638], [9.627, 6.954, 21.713], [2.672, 6.888, 19.52], [4.419, 5.753, 20.061], [3.958, 6.514, 16.678], [7.885, -0.449, 18.042], [4.565, 9.72, 18.345], [6.133, 9.682, 21.918], [7.886, 9.36, 23.729], [6.017, 2.046, 19.503], [2.633, 4.426, 21.919], [4.071, 2.979, 19.106], [5.986, 7.009, 19.625], [9.63, 9.681, 21.907], [2.668, 0.277, 18.188], [2.628, 1.705, 21.723], [9.724, 0.646, 17.997], [4.383, 0.296, 22.209], [9.633, 8.208, 23.297], [0.881, 0.293, 22.196], [9.622, 1.708, 21.717], [0.808, 0.485, 20.074], [5.688, 4.547, 15.676], [7.913, 6.026, 19.999], [7.881, 1.666, 23.68], [4.383, 5.544, 22.207], [7.989, 4.186, 16.224], [2.634, 8.207, 23.301], [6.143, 6.96, 21.722], [2.636, 6.953, 21.718], [2.635, 9.678, 21.91], [4.377, 4.105, 23.739], [7.898, 9.577, 16.175], [4.429, 8.86, 16.545], [0.882, 6.912, 23.666], [0.639, 9.391, 16.368], [0.707, 4.507, 18.217], [7.824, 4.512, 18.275], [7.893, 6.916, 23.679], [6.132, 4.432, 21.925], [6.145, 3.438, 18.021], [7.881, 0.3, 22.202], [0.882, 5.539, 22.2], [4.441, 4.632, 17.443], [4.376, 1.662, 23.684], [7.812, 3.124, 19.843], [4.388, 6.912, 23.677], [7.882, 4.11, 23.736], [9.632, 4.426, 21.915], [4.447, 0.578, 20.102], [6.138, 8.21, 23.307], [9.628, 2.956, 23.307], [0.884, 9.353, 23.722], [3.801, 1.233, 14.28], [2.008, -0.257, 14.616], [6.005, 7.328, 11.733], [0.964, 3.902, 16.286], [7.211, 0.337, 14.383], [1.667, 2.033, 15.154], [4.003, 9.232, 13.949], [4.789, 3.394, 13.886], [1.671, 9.236, 15.498], [9.565, 2.584, 15.583], [6.824, 3.722, 15.628], [2.556, 1.049, 14.67], [5.36, 6.494, 12.747], [0.794, 5.707, 20.05], [9.523, 7.801, 16.238], [2.486, 8.088, 17.841], [6.044, 6.923, 15.719], [2.426, 8.081, 15.447], [2.126, 7.511, 11.977], [3.328, 3.493, 16.128], [9.364, 8.62, 18.457], [3.32, 7.79, 16.617], [4.996, 7.241, 13.853], [2.572, 5.218, 18.295], [6.802, 2.535, 14.972], [2.049, 3.174, 15.857], [8.181, 6.916, 14.814]]}, "run_times": ["melt and quench of 2 cells with the learned potential PET-MAD, 64 runs (171 atoms): 2,069 to 6,524 s each on 4 vCPUs (AMD EPYC, Intel Xeon).", "r²SCAN relaxation, 128 runs (171 atoms): 123 to 849 s each on 16 vCPUs (AMD EPYC, Intel Xeon).", "HSE06 single point, 4 runs (171 atoms): 473 to 707 s each on 16 vCPUs (AMD EPYC)."]}